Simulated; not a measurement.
{"formula": "Mg2GaSbN4", "space_group": "Pmn2_1", "property": "electronic permittivity and Born charges", "method": {"name": "HSE06 perturbation theory, with the ions held, on the structure from r²SCAN", "program": "dft", "known_error": "In our tests of HSE06 on 19 crystals without moments, the electronic permittivity was typically 2% from the measured one, and at worst 35% too low."}, "notes": ["Those differ slightly, which adds to the error of any difference between the runs, and can by itself fail a check.", "The indices and the reflectance, at normal incidence, hold well below the gap and above the vibrations, and the polarisability is by Clausius and Mossotti's relation. A single permittivity is a mean over directions, and the single index and the reflectance follow from the mean electronic permittivity. The principal indices are listed lowest first, and the birefringence is their spread.", "Tensors have x along a and y in the plane of a and b, and a Born tensor is that of the atom at its site's listed position, with a row for each direction of the field. An element's sites are numbered in the structure's order.", "The structure's stability wasn't tested in HSE06.", "The values leave out spin–orbit coupling.", "The remaining notes are on the crystal's structure and ground state.", "The gap in r²SCAN is typically 20 to 30% too narrow, by our tests."], "caution": "Some of these results are doubtful; see the notes after them.", "structure": {"cell": {"a": 6.55, "b": 5.872, "c": 5.34}, "sites": [["Mg", "4b", 0.2497, 0.1658, 0], ["Ga", "2a", 0, 0.3377, 0.4949], ["Sb", "2a", 0, 0.6579, 0.9945], ["N", "2a", 0, 0.3436, 0.1298], ["N", "2a", 0, 0.6499, 0.6212], ["N", "4b", 0.2482, 0.1757, 0.6063]], "relaxed_in": "r²SCAN", "starting_structure": "a calculated one from the Alexandria database"}, "values": {"electronic_permittivity": 4.87, "refractive_index": 2.21, "principal_refractive_indices": [2.132, 2.232, 2.253], "birefringence": 0.122, "reflectance_below_the_gap": 0.142, "electronic_polarisability_Å3_per_formula_unit": 13.8, "electronic_permittivity_tensor": [[5.08, 0, 0], [0, 4.54, 0], [0, 0, 4.98]], "born_charges_e": [{"site": "Mg", "mean": 1.94, "tensor": [[1.65, 0.1, -0.13], [-0.13, 2.19, -0.06], [0.14, 0.24, 1.97]]}, {"site": "Ga", "mean": 2.69, "tensor": [[3.2, 0, 0], [0, 2.08, -0.19], [0, 0.59, 2.77]]}, {"site": "Sb", "mean": 3.35, "tensor": [[3.71, 0, 0], [0, 2.74, 0.09], [0, -0.38, 3.61]]}, {"site": "N1", "mean": -2.42, "tensor": [[-2.06, 0, 0], [0, -2.35, 0.26], [0, 0.21, -2.84]]}, {"site": "N2", "mean": -2.41, "tensor": [[-2.06, 0, 0], [0, -2.23, -0.25], [0, -0.27, -2.95]]}, {"site": "N3", "mean": -2.54, "tensor": [[-3.04, -0.09, 0.03], [0.04, -2.31, 0.16], [0.04, 0, -2.27]]}]}, "ground_state": {"method": "r²SCAN", "program": "dft", "energy_above_hull_meV_per_atom": 3, "magnetic_order": "none"}, "notes_on_the_results": {"notes": ["The field's k-mesh was a little too coarse. So HSE06's response is corrected by two thirds of the change that r²SCAN shows from that mesh to a converged one, since HSE06's electronic permittivity changed by about that share in our tests. Uncorrected, the mean electronic permittivity is 4.78."]}, "run_times": {"this_property": ["HSE06 single point (16 atoms, 24 k-points): 19 s on 16 vCPUs (AMD EPYC).", "HSE06 DFPT permittivity and Born charges with their ground state (16 atoms, 24 k-points): 10 min on 16 vCPUs (AMD EPYC).", "r²SCAN DFPT permittivity and Born charges with their ground state (16 atoms, 24 k-points): 39 s on 16 vCPUs (AMD EPYC).", "r²SCAN DFPT permittivity and Born charges with their ground state (16 atoms, 72 k-points, 336-point k-mesh for the density and further k-points of its own for the field's response): 70 s on 16 vCPUs (AMD EPYC).", "Together these used 3.3 vCPU-hours."]}}